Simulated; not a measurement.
{"material": "amorphous Fe₇₇B₁₄Ni₉", "nominal_atomic_percent": {"B": 14.0, "Fe": 77.0, "Ni": 9.0}, "how_its_cells_were_made": "The learned potential PET-OMat-S 1.0 cooled 4 melts of about 100 atoms (starting temperature 2600 to 2800 K) at 70 to 78 K/ps, with its pressure corrected to DFT's, to 45% of their starting temperature, and then to 300 K in a few ps. VASP, in r²SCAN at one k-point, with collinear spin from a ferromagnetic start, then relaxed each glass's atoms and volume at 0 K. So fast a quench leaves more disorder than a real glass has, and the composition may really crystallise or unmix.", "cell": "Number 1 of 4. One cell's values scatter about the glass's.", "atoms_in_the_cell": {"B": 14, "Fe": 77, "Ni": 9}, "structure": {"method": "A learned potential's quench, relaxed in r²SCAN by VASP.", "cubic_cell_side_angstrom": 10.312, "positions_angstrom": {"B": [[8.77, 1.39, 9.61], [5.38, 8.86, 0.86], [1.37, 4.15, 0.43], [9.41, 4.83, 4.61], [8.27, 5.25, 7.63], [1.96, 3.44, 5.57], [5.57, 0.03, 7.43], [0.01, 9.45, 4.17], [3.41, 9.22, 5.68], [6.09, 0.66, 4.02], [8.84, 2.07, 2.96], [3.81, 2.48, 10.24], [9.84, 7.11, 1.72], [2.52, 0.45, 5.62]], "Fe": [[2.44, 0.86, 9.47], [4.49, 0.72, 5.72], [7.05, 7.85, 10.29], [2.27, 3.28, 8.97], [5.04, 2.54, 4.27], [8.77, 7.22, 8.19], [6.1, 4.46, 2.76], [6.05, 7.29, 2.28], [8.68, 0.97, 1.26], [8.02, 6.16, 1.65], [4.26, 0.63, 2.99], [0.34, 0.72, 2.8], [10.24, 2.95, 4.38], [7.43, 2.38, 4.44], [10.31, 0.98, 8.01], [7.5, 0.84, 8.12], [3.52, 4.67, 4.59], [2.15, 1.84, 7.01], [6.54, 9.64, 2.37], [4.29, 7.01, 0.16], [10.26, 7.47, 10.09], [0.5, 0.82, 5.31], [8.41, 3.1, 8.38], [0.11, 2.65, 9.82], [4.54, 0.63, 0.66], [1.94, 5.92, 9.42], [1.83, 6.49, 1.35], [8.78, 8.88, 1.35], [2.51, 8.68, 10.28], [8.44, 0.17, 3.9], [0.39, 0.12, 0.3], [6.81, 0.15, 0.01], [7.6, 5.96, 4.09], [3.32, 9.92, 7.67], [8.76, 1.56, 6.23], [6.58, 1.82, 2.19], [0.22, 3.29, 6.84], [0.87, 9.05, 8.58], [0.08, 3.0, 1.9], [3.36, 4.53, 0.53], [7.06, 8.8, 7.82], [6.01, 4.39, 5.3], [6.86, 10.31, 5.79], [8.95, 7.96, 3.51], [8.25, 4.06, 6.01], [2.9, 7.22, 5.75], [10.21, 4.91, 8.7], [4.56, 5.78, 6.65], [1.11, 5.32, 5.19], [5.84, 6.7, 8.57], [8.12, 3.31, 0.59], [7.12, 8.17, 4.96], [4.59, 1.64, 8.45], [0.89, 8.54, 2.27], [5.14, 6.61, 4.43], [4.98, 9.16, 9.16], [9.24, 6.44, 5.88], [10.02, 5.15, 0.84], [2.15, 2.23, 1.14], [2.3, 4.9, 7.14], [8.86, 9.53, 9.27], [4.91, 9.01, 4.26], [5.85, 2.97, 10.23], [3.77, 8.37, 2.2], [4.04, 3.26, 6.57], [4.25, 3.0, 2.07], [5.08, 8.34, 6.62], [0.04, 5.85, 3.19], [2.57, 2.09, 4.16], [9.21, 9.2, 6.33], [7.92, 5.42, 9.66], [3.32, 7.37, 8.16], [6.31, 4.25, 7.87], [2.24, 9.52, 4.01], [6.31, 2.24, 6.66], [0.86, 6.96, 7.3], [1.97, 4.3, 2.67]], "Ni": [[8.48, 4.05, 2.95], [4.23, 4.81, 8.76], [0.65, 7.69, 4.83], [1.43, 9.24, 6.39], [5.88, 5.3, 0.46], [2.46, 6.8, 3.57], [4.13, 5.71, 2.33], [2.38, 0.02, 1.69], [6.89, 6.36, 6.49]]}}, "density": {"method": "The volume that VASP's r²SCAN gave after the learned potential's quench.", "known_error": "Against 31 measured amorphous metals it was 3% high on average, and its root-mean-square error in a change was 9%.", "g_per_cm3": 7.54}}